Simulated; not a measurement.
{"formula": "PdPt4S8", "space_group": "R-3m", "property": "relaxed structure and formation energy", "method": {"name": "r²SCAN", "program": "dft", "known_error": "On compounds other than oxides and halides in our tests, it missed measured formation enthalpies by 0.06 eV per atom and volumes by 1.6% on average. Its competing phases and elements may have used any of our builds. Put on one zero, their energies agreed within 0.13 meV per atom in nine of ten, but about one magnetic run in fifty ended in another state."}, "notes": ["A learned potential took the relaxation's first steps, and DFT finished it. No distortion of lower symmetry was looked for, except any that an order of spins or orbitals brings, so the crystal may be unstable against one.", "The values with spin–orbit coupling rest on a further run, with no atom moved. All the others leave it out.", "The hull is built from a list of measured and predicted phases of these elements, in the same method. Most of those were relaxed by a learned potential and then loosely by DFT, which in a few left the potential's cell as it was.", "In our tests the cohesive energies of 22 transition metals missed by 0.4 eV per atom on average, and a compound carries its elements' errors in proportion.", "The states at the Fermi level are averaged over about 0.1 eV.", "A label such as Pt1 counts that element's sites, in the structure's order.", "The formation energy is relative to fcc Pd (ferromagnetic in r²SCAN, unlike the real metal; the moments lower that metal by about 10 meV per Pd atom), fcc Pt and orthorhombic S₈.", "Our list of phases has no other structure of this formula, so none was compared."], "structure": {"cell": {"a": 7.091, "c": 17.596}, "sites": [["Pd", "3a", 0, 0, 0], ["Pt", "3b", 0, 0, 0.5], ["Pt", "9d", 0.5, 0, 0.5], ["S", "6c", 0, 0, 0.2375], ["S", "18h", 0.1608, 0.8392, 0.0943]], "relaxed_in": "r²SCAN", "before_relaxation": {"source": "a calculated one from the Alexandria database", "space_group": "R-3m", "cell": {"a": 7.157, "c": 17.755}, "sites": [["Pd", "3a", 0, 0, 0], ["Pt", "3b", 0, 0, 0.5], ["Pt", "9d", 0.5, 0, 0.5], ["S", "6c", 0, 0, 0.2364], ["S", "18h", 0.1603, 0.8397, 0.0952]]}}, "values": {"formation_energy_eV_per_atom": -0.378, "energy_above_hull_meV_per_atom": 89, "cohesive_energy_eV_per_atom": 4.26, "band_gap_eV": 0.0, "states_at_fermi_level_per_eV_per_atom": 0.13, "unenhanced_sommerfeld_coefficient_mJ_per_K2_per_mol_of_atoms": 0.3, "density_g_per_cm3": 7.43, "volume_Å3_per_atom": 19.64, "magnetic_order": "none", "formation_energy_with_spin_orbit_eV_per_atom": -0.379, "band_gap_with_spin_orbit_eV": 0.0, "states_at_fermi_level_with_spin_orbit_per_eV_per_atom": 0.13, "dimensions_of_bonding": 3, "is_polar": false, "nearest_neighbours_Å": {"Pt–S": 2.38, "Pd–S": 2.58}, "neighbours": {"Pd": "6 S at 2.58 Å [PdS₆ octahedron, angles 83 to 97°]", "Pt1": "6 S at 2.47 Å [PtS₆ octahedron, angles 84 to 96°]", "Pt2": "6 S (4 at 2.38 and 2 at 2.40 Å) [PtS₆ octahedron, angles 84 to 96°]", "S1": "3 Pt at 2.40 Å", "S2": "3 Pt (2 at 2.38 and 1 at 2.47 Å) and 1 Pd at 2.58 Å"}, "shortest_distances_of_other_pairs_Å": {"Pt–Pt": 3.55, "Pd–Pt": 3.58}, "lowest_mixture_of_other_formulas": [{"formula": "PtS2", "space_group": "P-3m1", "share_of_atoms": 0.692, "formation_energy_eV_per_atom": -0.45, "structure_is_from": "the Materials Project"}, {"formula": "PdS", "space_group": "P4_2/m", "share_of_atoms": 0.154, "formation_energy_eV_per_atom": -0.467, "structure_is_from": "the Materials Project"}, {"formula": "PtS", "space_group": "P4_2/mmc", "share_of_atoms": 0.154, "formation_energy_eV_per_atom": -0.546, "structure_is_from": "the Materials Project"}], "energy_above_that_mixture_meV_per_atom": 89}, "notes_on_the_results": {"notes": ["Through its 6 S, Pd shares edges with 6 Pt, and corners with 6 Pt. Through its 6 S, Pt1 shares edges with 6 Pt, and corners with 6 Pd. Through its 6 S, Pt2 shares edges with 2 Pd and 6 Pt.", "No lower state came from starting with parallel or opposed spins."]}, "run_times": {"relaxation_and_ground_state": ["The learned potential PET-MAD, first guess at the structure, which DFT may not use (13 atoms): 15 s on 4 vCPUs (AMD EPYC).", "r²SCAN single point, 7 runs (13 atoms): from 8 s (128 k-points, light settings) to 16 s (7×7×7 k-mesh) on 4 vCPUs (AMD EPYC), summing to 88 s.", "r²SCAN single point, 3 runs (26 atoms, 64 k-points, spin-polarised, light settings): 15 to 25 s each on 16 vCPUs (AMD EPYC), summing to 57 s.", "r²SCAN relaxation (13 atoms, 196 k-points, 5 steps): 11 s on 16 vCPUs (AMD EPYC).", "r²SCAN single point with band energies (13 atoms, 6×6×6 k-mesh, bands at 111 k-points): 11 s on 16 vCPUs (AMD EPYC).", "r²SCAN single point with density of states (13 atoms, 4×4×4 k-mesh, 8×8×8 k-mesh for the density of states): 10 s on 16 vCPUs (AMD EPYC).", "r²SCAN+SOC single point with density of states (13 atoms, 4×4×4 k-mesh, 8×8×8 k-mesh for the density of states): 21 s on 16 vCPUs (AMD EPYC).", "Together these used 36 vCPU-minutes."]}}